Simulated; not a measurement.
{"formula": "C9H13ClN2O5", "space_group": "P-1", "property": "orbital make-up of the electronic states", "method": {"name": "r²SCAN+rVV10, with Löwdin's projections of the states", "program": "our DFT code", "known_error": "In our tests on 61 crystals, our DFT code and VASP agreed within 0.05 eV on a centre and 1 point on a share nine times in ten, but another choice of orbitals often changes a share by 10 to 60% of itself, and typically moves a centre by 0.1 eV, or by 0.3 for an early metal's d and 0.7 for a metal's p."}, "notes": ["Our DFT code projects the states on free atoms' orbitals, made orthogonal by Löwdin's method, and our own script averages over energy, so counts and shares are approximate.", "A shell's centre is the mean energy of the middle 80% of its filled states, over all its element's atoms, and its marks are the means around their 10% and 90% points. Its count includes its share of the bonds, so a formally empty shell has one too.", "Energies are from the valence-band top, and states are counted down to −12 eV. A shell may have gaps between its marks, so its centre is a mean and needn't be a level. Weight in a distant band can pull a mark far out, and the centre too.", "The shares of the highest filled and the lowest empty state are means over any states that are degenerate with them. Those within 0.3 eV can differ, since a flatter band nearby can outweigh that state.", "The rest of the states lies in shells that aren't named, such as most elements' outer s, or in no orbital, as between the atoms.", "The remaining notes are on the crystal's structure and ground state.", "In a crystal of molecules, the gap in r²SCAN+rVV10 was typically 35 to 45% narrower than by G₀W₀ in our tests."], "caution": "Some of these results are doubtful; see the notes after them.", "structure": {"cell": {"a": 4.818, "b": 8.852, "c": 13.022, "alpha": 91.6, "beta": 89.18, "gamma": 102.29}, "sites": [["C", "2i", -0.0071, 0.4714, 0.1752], ["C", "2i", 0.1259, 0.6384, 0.8975], ["C", "2i", 0.1181, 0.1816, 0.169], ["C", "2i", 0.1495, 0.7369, 0.535], ["C", "2i", 0.1823, 0.4353, 0.2456], ["C", "2i", 0.2083, 0.9286, 0.3912], ["C", "2i", 0.247, 0.2891, 0.2416], ["C", "2i", 0.2787, 0.7803, 0.4294], ["C", "2i", 0.3275, 0.5531, 0.3234], ["H", "2i", 0.0207, 0.0855, 0.6189], ["H", "2i", -0.034, 0.636, 0.3373], ["H", "2i", 0.0574, 0.4155, 0.8263], ["H", "2i", 0.0826, 0.2882, 0.4695], ["H", "2i", 0.1474, 0.8596, 0.9528], ["H", "2i", 0.1518, 0.0649, 0.1603], ["H", "2i", 0.2154, 0.6346, 0.5625], ["H", "2i", 0.2149, 0.8324, 0.5904], ["H", "2i", 0.2705, 0.6184, 0.9561], ["H", "2i", 0.2784, 1.0234, 0.4466], ["H", "2i", 0.3117, 0.9578, 0.3172], ["H", "2i", 0.3964, 0.2604, 0.2952], ["H", "2i", 0.5089, 0.792, 0.4318], ["O", "2i", 0.2779, 0.0848, 0.963], ["O", "2i", 0.2721, 0.8274, 0.1145], ["O", "2i", 0.3104, 0.1421, 0.7859], ["O", "2i", 0.417, 0.3441, 0.9124], ["O", "2i", 0.4303, 0.4498, 0.6478], ["N", "2i", 0.0617, 0.7785, 0.8978], ["N", "2i", 0.1762, 0.6555, 0.3552], ["Cl", "2i", 0.4325, 0.1858, 0.8856]], "relaxed_in": "r²SCAN+rVV10", "starting_structure": "a measured one from the Crystallography Open Database"}, "values": {"filled_shells": {"C 2p": {"electrons_per_atom": 2.8, "centre_eV": -4.67, "lower_mark_eV": -9.5, "upper_mark_eV": -1.6}, "H 1s": {"electrons_per_atom": 0.7, "centre_eV": -5.45, "lower_mark_eV": -10.7, "upper_mark_eV": -2.3}, "O 2p": {"electrons_per_atom": 4.7, "centre_eV": -2.7, "lower_mark_eV": -7.3, "upper_mark_eV": -0.3}, "N 2p": {"electrons_per_atom": 3.6, "centre_eV": -5.77, "lower_mark_eV": -10.3, "upper_mark_eV": -0.4}, "Cl 3p": {"electrons_per_atom": 1.4, "centre_eV": -7.33, "lower_mark_eV": -7.7, "upper_mark_eV": -5.7}}, "shares_within_0.3_eV_of_the_valence_band_top_percent": {"O 2p": 52, "N 2p": 30, "C 2p": 13, "H 1s": 2, "the rest": 3}, "shares_within_0.3_eV_of_the_conduction_band_bottom_percent": {"C 2p": 67, "N 2p": 24, "O 2p": 5, "the rest": 3}, "shares_of_the_highest_filled_state_percent": {"O 2p": 42, "N 2p": 40, "C 2p": 15, "H 1s": 2, "the rest": 2}, "shares_of_the_lowest_empty_state_percent": {"C 2p": 68, "N 2p": 24, "O 2p": 4, "the rest": 3}}, "ground_state": {"method": "r²SCAN+rVV10", "program": "our DFT code", "energy_above_hull_meV_per_atom": 461, "magnetic_order": "none"}, "notes_on_the_results": {"notes": ["What a shell has below the lowest energy that is counted, as in the 2s bands of N, O and F, is left out, so its count can be short. That limit may run through a band here, so the marks and centres of H 1s and N 2p may depend on it.", "The remaining notes are on the crystal's structure and ground state.", "Its volume ends 9% smaller than in the measured structure from which it began. The calculation leaves out thermal and zero-point expansion."]}, "run_times": {"this_property": ["Our DFT code, r²SCAN+rVV10 single point with density of states (60 atoms, 54 k-points, 420-point k-mesh for the density of states): 2.6 min on 16 vCPUs (Intel Xeon)."]}}